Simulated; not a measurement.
{"formula": "CuMg2Se3", "space_group": "P6_3/mcm", "property": "Bader charges", "method": {"name": "r²SCAN, with Bader's analysis of the density", "program": "our DFT code", "known_error": "In our tests on over 100 crystals, our DFT code's and VASP's mean charges of an element differed by 0.01 e in the median, and by about 0.3 e at most, in perchlorates, where our DFT code's match a calculation with all the electrons."}, "notes": ["A Bader charge is not an oxidation state: in a salt it's usually smaller, and in an alloy it also counts how the atoms share the space.", "Our own script averages the atoms' charges, and gives any maximum of the density on a bond between two like atoms of a non-metal or metalloid to those atoms.", "Electrons between the atoms, as in an electride, count as an atom's unless the density has a maximum there."], "structure": {"cell": {"a": 6.561, "c": 6.828}, "sites": [["Cu", "2a", 0, 0, 0.25], ["Mg", "4d", "1/3", "2/3", 0], ["Se", "6g", 0.3506, 0, 0.25]], "relaxed_in": "r²SCAN", "starting_structure": "a calculated one from the Alexandria database"}, "values": {"mean_charges_e": {"Cu": 0.47, "Mg": 1.68, "Se": -1.27}, "mean_basin_volumes_Å3": {"Cu": 16.0, "Mg": 6.1, "Se": 33.0}}, "ground_state": {"method": "r²SCAN", "program": "our DFT code", "energy_above_hull_meV_per_atom": 112, "magnetic_order": "none"}, "run_times": {"this_property": ["Our DFT code, r²SCAN single point with Bader charges (12 atoms, 8×8×8 k-mesh): 28 s on 4 vCPUs (AMD EPYC)."]}}